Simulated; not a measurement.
{"formula": "La2O2(O2)", "space_group": "C2/m", "property": "orbital make-up of the electronic states", "method": {"name": "r²SCAN, with Löwdin's projections of the states", "program": "our DFT code", "known_error": "In our tests on 61 crystals, our DFT code and VASP agreed within 0.05 eV on a centre and 1 point on a share nine times in ten, but another choice of orbitals often changes a share by 10 to 60% of itself, and typically moves a centre by 0.1 eV, or by 0.3 for an early metal's d and 0.7 for a metal's p."}, "notes": ["Our DFT code projects the states on free atoms' orbitals, made orthogonal by Löwdin's method, and our own script averages over energy, so counts and shares are approximate.", "A shell's centre is the mean energy of the middle 80% of its filled states, over all its element's atoms, and its marks are the means around their 10% and 90% points. Its count includes its share of the bonds, so a formally empty shell has one too.", "What a shell has below the lowest energy that is counted, as in the 2s bands of N, O and F, is left out, so its count can be short.", "Energies are from the valence-band top, and states are counted down to −12 eV. A shell may have gaps between its marks, so its centre is a mean and needn't be a level. Weight in a distant band can pull a mark far out, and the centre too.", "The shares of the highest filled and the lowest empty state are means over any states that are degenerate with them. Those within 0.3 eV can differ, since a flatter band nearby can outweigh that state.", "The rest of the states lies in shells that aren't named, such as most elements' outer s, or in no orbital, as between the atoms. Most metals' empty p shells aren't projected on, so their neighbours' counts and shares take in part of that weight.", "The d shell of La is wide enough to take in part of the neighbours' states, so its weight in the filled states can be too high.", "The f shell of La is empty in the free atom, so its count is mixed in from other states, and its weight in the filled states depends much on the projection.", "r²SCAN puts the empty f levels of La too low, so their share of the lowest empty states can be too high.", "The remaining notes are on the crystal's structure and ground state.", "The gap in r²SCAN is typically 20 to 30% too narrow, by our tests."], "caution": "The crystal's structure or ground state is in some doubt; see the notes after the results.", "values": {"filled_shells": {"La 5d": {"electrons_per_atom": 1.1, "centre_eV": -2.27, "lower_mark_eV": -4.6, "upper_mark_eV": -1.0}, "La 4f": {"electrons_per_atom": 0.2, "centre_eV": -1.33, "lower_mark_eV": -3.1, "upper_mark_eV": -0.4}, "O 2p": {"electrons_per_atom": 4.5, "centre_eV": -2.16, "lower_mark_eV": -5.0, "upper_mark_eV": -0.4}}, "shares_within_0.3_eV_of_the_valence_band_top_percent": {"O 2p": 92, "La 4f": 3, "La 5d": 2, "the rest": 3}, "shares_within_0.3_eV_of_the_conduction_band_bottom_percent": {"O 2p": 45, "La 5d": 33, "La 4f": 7, "the rest": 15}, "shares_of_the_highest_filled_state_percent": {"O 2p": 94, "La 4f": 3, "the rest": 3}, "shares_of_the_lowest_empty_state_percent": {"La 5d": 41, "O 2p": 40, "La 4f": 5, "the rest": 14}}, "structure": {"cell": {"a": 6.339, "b": 4.373, "c": 6.587, "beta": 93.94}, "sites": [["La", "4i", 0.1978, 0, 0.7335], ["O", "4g", 0, 0.3312, 0], ["O", "4i", 0.1787, 0, 0.3673]], "relaxed_in": "r²SCAN", "starting_structure": "a calculated one from the Alexandria database"}, "ground_state": {"method": "r²SCAN", "program": "our DFT code", "energy_above_hull_meV_per_atom": 37, "magnetic_order": "none"}, "notes_on_the_results": {"notes": ["The remaining notes are on the crystal's structure and ground state.", "The crystal lies 37 meV per atom above another structure of this formula, one built by analogy with a form of NdO₂, in space group C2/m too but with its atoms arranged differently."]}, "run_times": {"this_property": ["Our DFT code, r²SCAN single point with density of states (6 atoms, 196 k-points, 2,304-point k-mesh for the density of states): 10 s on 16 vCPUs (AMD EPYC)."]}}